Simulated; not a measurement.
{"formula": "K2CuF5", "space_group": "P4/mmm", "property": "magnetic ground state among collinear orders", "method": {"name": "r²SCAN", "program": "dft", "known_error": "On insulators without a U in our tests, it told rightly whether a magnet has a net moment or is an antiferromagnet in 124 of 135, missed measured ordered moments by 0.4 μB on average, and gave an order to 9 of 22 that really have none. Its competing phases and elements may have used any of our builds. Put on one zero, their energies agreed within 0.13 meV per atom in nine of ten, but about one magnetic run in fifty ended in another state."}, "notes": ["The moments are spins alone, and a site's is that within a sphere whose radius is about 0.4 of its atom's shortest bond.", "A label such as F2 counts that element's sites, in the structure's order."], "caution": "Some of these results are doubtful; see the notes after them.", "structure": {"cell": {"a": 5.881, "c": 3.777}, "sites": [["K", "2e", 0, 0.5, 0.5], ["Cu", "1a", 0, 0, 0], ["F", "1b", 0, 0, 0.5], ["F", "4j", 0.2253, 0.2253, 0]], "relaxed_in": "r²SCAN", "starting_structure": "a calculated one from the Alexandria database"}, "values": {"magnetic_order": "antiferromagnetic", "kind_of_order_is_decided_in_this_method": true, "net_moment_μB_per_formula_unit": 0.0, "site_moments_μB": {"Cu": [1.14, -1.14], "F2": [0.13, -0.13]}, "list_of_orders": [{"order": "the ground state's order (spins opposed in all of the Cu–Cu pairs at 3.80 Å and all at 5.87 Å)", "energy_meV_per_magnetic_atom": -183}, {"order": "spins opposed in all of the Cu–Cu pairs at 3.80 Å and half at 5.87 Å", "energy_meV_per_magnetic_atom": -182}, {"order": "spins opposed in all of the Cu–Cu pairs at 3.80 Å and none at 5.87 Å", "energy_meV_per_magnetic_atom": -181}, {"order": "spins opposed in none of the Cu–Cu pairs at 3.80 Å and all at 5.87 Å", "energy_meV_per_magnetic_atom": -2.0}, {"order": "parallel spins", "energy_meV_per_magnetic_atom": 0}]}, "ground_state": {"method": "r²SCAN", "program": "dft", "energy_above_hull_meV_per_atom": 16}, "notes_on_the_results": {"notes": ["By their coarse meshes of k-points, the list's energies can be several meV off.", "The crystal lies 16 meV per atom above another structure of this formula, one from our own calculations in space group Pnma.", "Spins are opposed in all of the Cu–Cu pairs at 3.78 Å. The spins form alternating (111) layers, 2.8 Å apart. The pairs that F bridges at over 140° are Cu–F–Cu at 3.78 Å (180°), all opposed.", "This is the lowest state found from seven collinear starts. The list's distances and energies, per Cu, are from rougher runs with fewer k-points, on the structure relaxed from parallel spins. With the two compared states relaxed and with the full k-points, this state lies 185 meV per Cu below parallel spins. The list leaves out further states, from −1.1 up.", "Without a U, the gap in r²SCAN of a compound with moments on an open d shell can be several times too narrow."]}}